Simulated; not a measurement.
{"formula": "C9H9N3O2S2", "space_group": "P-1", "property": "band gap", "method": {"name": "HSE06, without phonons or spin–orbit coupling, but for the values that name the coupling", "program": "dft", "known_error": "In our tests on crystals of molecules or rare-gas atoms, HSE06's gap was 2 to 4.6 eV narrower than our G₀W₀'s and 3.8 narrower than one measured band gap, though 0.3 above one edge of absorption."}, "notes": ["Coordinates of k are in the reciprocal axes of the conventional cell."], "structure": {"cell": {"a": 6.441, "b": 7.673, "c": 11.076, "alpha": 74.91, "beta": 85.05, "gamma": 74.43}, "sites": [["C", "2i", 0.0299, 0.3349, 0.3774], ["C", "2i", 0.1075, 0.2305, 0.9755], ["C", "2i", 0.1515, 0.6844, 0.6871], ["C", "2i", 0.1999, 0.1669, 0.8718], ["C", "2i", 0.2259, 0.2955, 0.0453], ["C", "2i", 0.323, 0.3009, 0.5146], ["C", "2i", 0.4126, 0.1716, 0.8389], ["C", "2i", 0.4677, 0.7625, 0.0926], ["C", "2i", 0.4384, 0.2975, 0.012], ["H", "2i", 0.0568, 0.7735, -0.0038], ["H", "2i", 0.1006, 0.8056, 0.7269], ["H", "2i", 0.1092, 0.1143, 0.8176], ["H", "2i", 0.2079, 0.5581, 0.761], ["H", "2i", 0.1544, 0.3424, 0.1271], ["H", "2i", 0.2841, 0.7069, 0.6218], ["H", "2i", 0.3029, 0.7617, 0.1211], ["H", "2i", 0.3581, 0.5575, 0.4059], ["H", "2i", 0.4685, 0.657, 0.9309], ["O", "2i", 0.232, 0.9477, 0.2765], ["O", "2i", 0.4465, 0.947, 0.6932], ["N", "2i", 0.1165, 0.4742, 0.3414], ["N", "2i", 0.2788, 0.4531, 0.4185], ["N", "2i", 0.4797, 0.2749, 0.5914], ["S", "2i", 0.1455, 0.1667, 0.51], ["S", "2i", 0.4613, 0.9075, 0.2917]], "relaxed_in": "r²SCAN+rVV10", "starting_structure": "a measured one from the Crystallography Open Database"}, "values": {"band_gap_eV": 4.3, "gap_type": "indirect", "valence_top_at": "zone-boundary point k = (0.5, 0.5, 0.5)", "conduction_bottom_at": "zone-boundary point k = (0.5, 0.5, 0)", "least_direct_gap_eV": 4.36, "least_direct_gap_at": "zone-boundary point k = (0.5, 0.5, 0)", "band_gap_with_spin_orbit_eV": 4.3}, "ground_state": {"method": "r²SCAN+rVV10", "program": "dft", "energy_above_hull_meV_per_atom": 266, "band_gap_eV": 3.46, "magnetic_order": "none"}, "notes_on_the_results": {"notes": ["At their nearest, the two edges' k-points lie 0.29 Å⁻¹ apart.", "Spin–orbit coupling doesn't change the gap in r²SCAN on this structure, and so is taken not to change HSE06's.", "The remaining notes are on the crystal's structure and ground state.", "Its volume ends 7% smaller than in the measured structure from which it began. The calculation leaves out thermal and zero-point expansion."]}, "run_times": {"this_property": ["HSE06 single point with band energies (50 atoms, 12 k-points, bands at 6 k-points): 23 s on 16 vCPUs (AMD EPYC).", "r²SCAN single point, 2 runs (50 atoms): 14 s (24 k-points) and 16 s (90 k-points) on 16 vCPUs.", "r²SCAN single point with band energies, 3 runs (50 atoms, 24 k-points): from 12 s (bands at 30 k-points) to 16 s (bands at 45 k-points) on 16 vCPUs (AMD EPYC), summing to 44 s.", "r²SCAN+SOC single point with band energies (50 atoms, 24 k-points, with a search for the band edges over many further k-points): 31 s on 16 vCPUs (AMD EPYC).", "Together these used 34 vCPU-minutes.", "Of these, the runs added for a study of the band edges with spin–orbit coupling (methods run: r²SCAN, r²SCAN+SOC) used 28 vCPU-minutes.", "A calculation may also rest on runs that weren't added for it."]}}